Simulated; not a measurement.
{"subject": "A step of wet etching: the Si–N bond of Si(NH₂)₂(OH)–NHSiH₃, attacked in water by OH⁻, with 3 further water molecules", "context": "The cluster is a free molecule that stands for one site of silicon nitride, with no lattice to hold it. The etchant is met in TMAH, KOH and ammonia baths. Clusters and etchants are crossed systematically, so this needn't be a workable etch, and one step's rate isn't a film's etch rate.", "cluster_smiles": "N[Si:1](N)(O)[NH:2][SiH3]", "etchant_smiles": "[OH-:3]", "numbered_atoms": "1 is the centre, 2 leaves it, and 3 or an atom like it attacks. Protons on N, O, S and halogens are free to move, so the names are of the starting forms.", "total_charge": -1, "method": {"search": "A learned potential (OrbMol-v2), with a correction for the solvent that we fitted to DFT, searched at random for the complexes, intermediates and saddles, with protons passing directly or by way of the other molecules. It kept only paths on which the named etchant breaks the named bond, though a water may bind the centre too, and which leave the cluster's other bonds whole. So an attack by another of the molecules, on another bond or on a capping group may be faster. Most of that search ran on a quicker network that we taught to copy the potential, which then refined the lowest. All structures are closed shells, so no path by way of radicals, or of the solid's own electrons and holes, was searched.", "structures_and_vibrations": "B3LYP-D4 in PySCF, in a C-PCM continuum of water with SMD's radii (but at least 2 Å for metals), then converged the lowest candidates, followed each saddle downhill to both its ends by relaxations in short steps, and gave the vibrations, by differences of its forces. Its basis is def2-SVP on H to F, and def2-TZVP on heavier atoms without the main groups' f functions, with diffuse functions on N, chalcogens and halogens. Every structure, vibration and energy here is from DFT or beyond. ", "energies": "Final energies are single points by PySCF, in the def2-TZVPD basis with density fitting, in SMD's continuum of water at 25 °C, with SMD18's radii for Br and I and at least 2 Å for each metal. Elements past Kr have def2's scalar-relativistic core potentials, and there is no other relativity, no spin–orbit coupling and no counterpoise correction. The second continuum is C-PCM, with 1.2 times the van der Waals radii (1.32 Å for H, and at least 2.4 Å for metals) and no surface tensions. The values in a vacuum are on the same structures. There most ions with two or more negative charges don't bind their last electrons, which only the basis holds in. CCSD(T) is a composite estimate of its basis limit in a vacuum, with ωB97M-V's solvation energy added: Hartree–Fock in quadruple zeta, MP2's correlation extrapolated from triple and quadruple zeta (both by PySCF), and Psi4's DLPNO-CCSD(T) less its local MP2 in triple zeta, with its normal cut-offs, but for a tight one on pairs and looser ones on triples. The bases are jun-cc-pV(n+d)Z for H, B to F and Al to Cl, cc-pwCVnZ for the d block, and aug-cc-pwCVnZ less its highest diffuse shell for the heavier p block, with core potentials from Cu on. The d block's outer cores and the heavier p block's d shells are correlated, and other cores are frozen. On 14 small reactions of ours, the local approximation was 0.014 eV (0.6% of their mean size) from canonical CCSD(T) on average, and at most 0.04 eV (3%), and bound every complex a little too weakly.", "charges_and_bond_orders": "Charges, Wiberg's bond orders (both in intrinsic atomic orbitals) and frontier levels are ωB97M-V's in SMD. Atoms are numbered by their lines in that point's own structure, and angles are in degrees.", "free_energies": "A free energy adds to each method's energy the zero-point and thermal terms of a rigid rotor and harmonic oscillator, with Grimme's free-rotor entropy for soft modes, at 1 mol/L. Each state is the lowest arrangement that was found for it, with no symmetry number or entropy of conformers, so values are for one bond. Changes of conformer and of hydrogen bonds, the moves of protons away from an intermediate's centre or within the reactants' and products' complexes, and a metal's uptake of water are all taken to be fast.", "barriers_and_rates": "The barrier is the largest rise in free energy along the path, from the separate reactants, their complex, or any intermediate that is reached before that rise's top. B3LYP-D4, with estimated thermal terms, judges which minima off the path are so reached. But where such a minimum seemed deep enough to raise the barrier, and its way in lay within about 30 kJ/mol of that top, ωB97M-V at 25 °C settles it for all methods. Every method's barrier is along the path that is lowest by ωB97M-V, which needn't be its own lowest. Rates are Eyring's, with no tunnelling or recrossing. The continuum is that of pure water at 25 °C at every temperature, which is a rough stand-in for a hot or concentrated bath, and its own entropy is counted in the energy. Bringing molecules together costs a gas's entropy here, so a barrier from the separate reactants probably grows too fast with temperature, by roughly 15 kJ/mol in 100 K, and these rates give no reliable activation energy."}, "known_errors": "These calculations missed their check against measurements, in every method. On 31 measured rates of molecules in water, ωB97M-V's barriers are 13 kJ/mol (17%) off on average, which is over a hundredfold in rate. It orders 49 of 53 clearly different pairs of molecules' rates rightly, but its differences are about as far off as the measured ones are large. Against 19 etch rates of Si, Ge and their compounds, each taken as one site's barrier, it's 27 kJ/mol (30%) off, and orders only 16 of 21 clear pairs rightly, so it doesn't predict selectivities. Its 22 activation energies are 30 kJ/mol (51%) too low on average. No molecule tested an oxidation, fluoride's attack on Si, or any bond of Si or Ge but Si–O, and nothing tested HfO₂, ZrO₂, a low-k film or any III–V compound but AlN. For Si–N bonds, ωB97M-V's barriers are 38 kJ/mol (40%) too low on average against six etch rates of silicon nitride, and they wrongly make it faster than silica in dilute HF. Water's own path also runs in such a bath, so a barrier above water's doesn't mean that this etchant slows the step. In our own tests, three new searches in place of the one, with an earlier and less thorough way of following them up, moved 102 barriers by 4 kJ/mol (6%) on average, 13 of them by over 10, and by at most 26. Converging and vibrating the structures again in a triple-zeta basis on every atom moved 21 smaller cases' barriers by 1.2 kJ/mol (1.4%) on average, and by at most 4. The forces leave out the grid's response. Adding it, on a finer grid, moved 34 structures' free energies by 0.3 kJ/mol on average (0.4% of a typical barrier), and by at most 3.", "separate_reactants": {"about": "The zero of every level is the cluster alone at 1 mol/L, and the etchant together with its waters at 1 mol/L, each in the continuum.", "cluster": {"centre": "Si2", "centre's_charge": 1.8, "centre's_neighbours": [{"atoms": "Si2–N5", "group": "NH(Si), which leaves", "length_ang": 1.723, "bond_order": 0.75, "charge": -1.21, "hydrogen_bonds_accepted": 0}, {"atoms": "Si2–N1", "group": "NH₂", "length_ang": 1.705, "bond_order": 0.84, "charge": -1.05, "hydrogen_bonds_accepted": 0, "angle_from_the_leaving_atom": 107}, {"atoms": "Si2–N3", "group": "NH₂", "length_ang": 1.713, "bond_order": 0.81, "charge": -1.06, "hydrogen_bonds_accepted": 0, "angle_from_the_leaving_atom": 121}, {"atoms": "Si2–O4", "group": "OH", "length_ang": 1.667, "bond_order": 0.7, "charge": -0.92, "hydrogen_bonds_accepted": 0, "angle_from_the_leaving_atom": 100}], "highest_filled_eV": -9.376, "lowest_empty_eV": 0.776}, "etchant_with_its_waters": {"molecules": "OH⁻ + 3 H₂O", "highest_filled_eV": -9.85}}, "mechanism": "associative: the centre takes a new group, and the bond breaks afterwards", "lowest_path_found": [{"point": "the reactants' complex", "molecules": "Si₂H₈N₃O⁻ + 4 H₂O", "free_energy_at_25_C_kJ_per_mol": {"ωB97M-V": -3.2, "PBE0-D3(BJ)": -6.8, "r²SCAN-D4": -7.9, "LC-ωPBE-D3(BJ)": -1.0, "CCSD(T)": -4.9, "ωB97M-V in C-PCM": 0.7}, "energy_without_thermal_terms_by_ωB97M-V_kJ_per_mol": -71.0, "centre": "Si2", "centre's_charge": 1.75, "centre's_neighbours": [{"atoms": "Si2–N5", "group": "NH(Si), which leaves", "length_ang": 1.741, "bond_order": 0.72, "charge": -1.2, "hydrogen_bonds_accepted": 0}, {"atoms": "Si2–N1", "group": "NH₂", "length_ang": 1.726, "bond_order": 0.8, "charge": -1.06, "hydrogen_bonds_accepted": 0, "angle_from_the_leaving_atom": 106}, {"atoms": "Si2–N3", "group": "NH₂", "length_ang": 1.751, "bond_order": 0.72, "charge": -1.02, "hydrogen_bonds_accepted": 1, "angle_from_the_leaving_atom": 115}, {"atoms": "Si2–O4", "group": "O", "length_ang": 1.609, "bond_order": 0.87, "charge": -1.03, "hydrogen_bonds_accepted": 3, "angle_from_the_leaving_atom": 107}]}, {"point": "saddle 1", "what": "Between the two ends of its descents, Si2–O7 forms.", "unstable_mode_per_cm": "154i", "that_mode_mostly_changes": ["Si2–O7"], "free_energy_at_25_C_kJ_per_mol": {"ωB97M-V": 52.5, "PBE0-D3(BJ)": 55.7, "r²SCAN-D4": 49.2, "LC-ωPBE-D3(BJ)": 59.1, "CCSD(T)": 55.4, "ωB97M-V in C-PCM": 51.6}, "energy_without_thermal_terms_by_ωB97M-V_kJ_per_mol": -15.8, "centre": "Si2", "centre's_charge": 1.75, "centre's_neighbours": [{"atoms": "Si2–N5", "group": "NH(Si), which leaves", "length_ang": 1.757, "bond_order": 0.7, "charge": -1.2, "hydrogen_bonds_accepted": 0}, {"atoms": "Si2–N1", "group": "NH₂", "length_ang": 1.748, "bond_order": 0.73, "charge": -1.01, "hydrogen_bonds_accepted": 1, "angle_from_the_leaving_atom": 103}, {"atoms": "Si2–N3", "group": "NH₂", "length_ang": 1.723, "bond_order": 0.81, "charge": -1.05, "hydrogen_bonds_accepted": 0, "angle_from_the_leaving_atom": 102}, {"atoms": "Si2–O4", "group": "OH", "length_ang": 1.674, "bond_order": 0.69, "charge": -0.92, "hydrogen_bonds_accepted": 0, "angle_from_the_leaving_atom": 96}, {"atoms": "Si2–O7", "group": "OH", "length_ang": 2.429, "bond_order": 0.19, "charge": -0.9, "hydrogen_bonds_accepted": 2, "angle_from_the_leaving_atom": 175}]}, {"point": "intermediate 1", "what": "an adduct", "molecules": "Si₂H₁₀N₃O₂⁻ + 3 H₂O", "free_energy_at_25_C_kJ_per_mol": {"ωB97M-V": 21.7, "PBE0-D3(BJ)": 24.3, "r²SCAN-D4": 19.8, "LC-ωPBE-D3(BJ)": 25.4, "CCSD(T)": 22.8, "ωB97M-V in C-PCM": 26.8}, "energy_without_thermal_terms_by_ωB97M-V_kJ_per_mol": -62.4, "centre": "Si2", "centre's_charge": 1.74, "centre's_neighbours": [{"atoms": "Si2–N5", "group": "NH(Si), which leaves", "length_ang": 1.763, "bond_order": 0.7, "charge": -1.18, "hydrogen_bonds_accepted": 0}, {"atoms": "Si2–N1", "group": "NH₂", "length_ang": 1.774, "bond_order": 0.71, "charge": -1.0, "hydrogen_bonds_accepted": 1, "angle_from_the_leaving_atom": 118}, {"atoms": "Si2–N3", "group": "NH₂", "length_ang": 1.777, "bond_order": 0.7, "charge": -0.99, "hydrogen_bonds_accepted": 1, "angle_from_the_leaving_atom": 118}, {"atoms": "Si2–O4", "group": "OH", "length_ang": 1.8, "bond_order": 0.52, "charge": -0.96, "hydrogen_bonds_accepted": 0, "angle_from_the_leaving_atom": 90}, {"atoms": "Si2–O7", "group": "OH", "length_ang": 1.818, "bond_order": 0.51, "charge": -0.93, "hydrogen_bonds_accepted": 1, "angle_from_the_leaving_atom": 91}]}, {"point": "saddle 2", "what": "Between the two ends of its descents, H16 moves from O9 to N5.", "unstable_mode_per_cm": "975i", "that_mode_mostly_changes": ["O9–H16", "N5–H16"], "free_energy_at_25_C_kJ_per_mol": {"ωB97M-V": 55.9, "PBE0-D3(BJ)": 54.2, "r²SCAN-D4": 44.3, "LC-ωPBE-D3(BJ)": 57.8, "CCSD(T)": 59.1, "ωB97M-V in C-PCM": 61.3}, "energy_without_thermal_terms_by_ωB97M-V_kJ_per_mol": -22.6, "centre": "Si2", "centre's_charge": 1.74, "centre's_neighbours": [{"atoms": "Si2–N5", "group": "NH₂(Si), which leaves", "length_ang": 1.971, "bond_order": 0.45, "charge": -1.04, "hydrogen_bonds_accepted": 0}, {"atoms": "Si2–N1", "group": "NH₂", "length_ang": 1.766, "bond_order": 0.71, "charge": -1.01, "hydrogen_bonds_accepted": 1, "angle_from_the_leaving_atom": 90}, {"atoms": "Si2–N3", "group": "NH₂", "length_ang": 1.732, "bond_order": 0.8, "charge": -1.04, "hydrogen_bonds_accepted": 0, "angle_from_the_leaving_atom": 90}, {"atoms": "Si2–O4", "group": "OH", "length_ang": 1.72, "bond_order": 0.62, "charge": -0.88, "hydrogen_bonds_accepted": 1, "angle_from_the_leaving_atom": 84}, {"atoms": "Si2–O7", "group": "OH", "length_ang": 1.772, "bond_order": 0.57, "charge": -0.97, "hydrogen_bonds_accepted": 0, "angle_from_the_leaving_atom": 177}], "other_changing_bonds": [{"atoms": "N5–H16", "length_ang": 1.239, "bond_order": 0.49}, {"atoms": "O9–H16", "length_ang": 1.295, "bond_order": 0.37}]}, {"point": "intermediate 2", "what": "an adduct", "molecules": "Si₂H₁₁N₃O₂ + OH⁻ + 2 H₂O", "free_energy_at_25_C_kJ_per_mol": {"ωB97M-V": 53.7, "PBE0-D3(BJ)": 56.9, "r²SCAN-D4": 50.1, "LC-ωPBE-D3(BJ)": 57.9, "CCSD(T)": 56.0, "ωB97M-V in C-PCM": 60.9}, "energy_without_thermal_terms_by_ωB97M-V_kJ_per_mol": -32.4, "centre": "Si2", "centre's_charge": 1.76, "centre's_neighbours": [{"atoms": "Si2–N5", "group": "NH₂(Si), which leaves", "length_ang": 2.078, "bond_order": 0.37, "charge": -0.95, "hydrogen_bonds_accepted": 0}, {"atoms": "Si2–N1", "group": "NH₂", "length_ang": 1.753, "bond_order": 0.73, "charge": -1.02, "hydrogen_bonds_accepted": 1, "angle_from_the_leaving_atom": 87}, {"atoms": "Si2–N3", "group": "NH₂", "length_ang": 1.736, "bond_order": 0.78, "charge": -1.04, "hydrogen_bonds_accepted": 0, "angle_from_the_leaving_atom": 87}, {"atoms": "Si2–O4", "group": "OH", "length_ang": 1.696, "bond_order": 0.66, "charge": -0.89, "hydrogen_bonds_accepted": 1, "angle_from_the_leaving_atom": 84}, {"atoms": "Si2–O7", "group": "OH", "length_ang": 1.745, "bond_order": 0.6, "charge": -0.96, "hydrogen_bonds_accepted": 0, "angle_from_the_leaving_atom": 174}]}, {"point": "saddle 3", "what": "Between the two ends of its descents, Si2–N5 breaks.", "unstable_mode_per_cm": "140i", "that_mode_mostly_changes": ["Si2–N5"], "free_energy_at_25_C_kJ_per_mol": {"ωB97M-V": 51.5, "PBE0-D3(BJ)": 56.6, "r²SCAN-D4": 50.0, "LC-ωPBE-D3(BJ)": 59.2, "CCSD(T)": 56.6, "ωB97M-V in C-PCM": 60.0}, "energy_without_thermal_terms_by_ωB97M-V_kJ_per_mol": -24.9, "note": "By ωB97M-V, with the thermal terms, it lies under a neighbouring minimum, and so is no barrier from that side.", "centre": "Si2", "centre's_charge": 1.79, "centre's_neighbours": [{"atoms": "Si2–N5", "group": "NH₂(Si), which leaves", "length_ang": 2.461, "bond_order": 0.2, "charge": -0.99, "hydrogen_bonds_accepted": 0}, {"atoms": "Si2–N1", "group": "NH₂", "length_ang": 1.736, "bond_order": 0.76, "charge": -1.01, "hydrogen_bonds_accepted": 1, "angle_from_the_leaving_atom": 82}, {"atoms": "Si2–N3", "group": "NH₂", "length_ang": 1.716, "bond_order": 0.81, "charge": -1.04, "hydrogen_bonds_accepted": 0, "angle_from_the_leaving_atom": 83}, {"atoms": "Si2–O4", "group": "OH", "length_ang": 1.699, "bond_order": 0.67, "charge": -0.94, "hydrogen_bonds_accepted": 0, "angle_from_the_leaving_atom": 178}, {"atoms": "Si2–O7", "group": "OH", "length_ang": 1.683, "bond_order": 0.67, "charge": -0.89, "hydrogen_bonds_accepted": 1, "angle_from_the_leaving_atom": 78}]}, {"point": "the products' complex", "molecules": "SiH₅N₂O₂⁻ + SiH₅N + 3 H₂O", "free_energy_at_25_C_kJ_per_mol": {"ωB97M-V": -21.6, "PBE0-D3(BJ)": -24.4, "r²SCAN-D4": -29.6, "LC-ωPBE-D3(BJ)": -16.3, "CCSD(T)": -21.3, "ωB97M-V in C-PCM": -20.9}, "energy_without_thermal_terms_by_ωB97M-V_kJ_per_mol": -92.8, "centre": "Si2", "centre's_charge": 1.78, "centre's_neighbours": [{"atoms": "Si2–N5", "group": "NH₂(Si), which leaves", "length_ang": 3.761, "bond_order": 0, "charge": -1.02, "hydrogen_bonds_accepted": 1}, {"atoms": "Si2–N1", "group": "NH₂", "length_ang": 1.73, "bond_order": 0.77, "charge": -1.07, "hydrogen_bonds_accepted": 0}, {"atoms": "Si2–N3", "group": "NH₂", "length_ang": 1.751, "bond_order": 0.7, "charge": -1.03, "hydrogen_bonds_accepted": 1}, {"atoms": "Si2–O4", "group": "OH", "length_ang": 1.667, "bond_order": 0.72, "charge": -0.95, "hydrogen_bonds_accepted": 0}, {"atoms": "Si2–O7", "group": "O", "length_ang": 1.601, "bond_order": 0.93, "charge": -1.08, "hydrogen_bonds_accepted": 2}]}], "barrier": {"at_25_C_kJ_per_mol": {"ωB97M-V": 59.1, "PBE0-D3(BJ)": 63.7, "r²SCAN-D4": 58.0, "LC-ωPBE-D3(BJ)": 60.1, "CCSD(T)": 64.0, "ωB97M-V in C-PCM": 61.3}, "range_over_the_methods_kJ_per_mol": 6.0, "that_range_as_percent_of_ωB97M-V's_barrier": 10, "by_ωB97M-V_it_runs": "from the reactants' complex to saddle 2", "its_parts_by_ωB97M-V_kJ_per_mol": {"energy_in_a_vacuum": 48.5, "the_continuum": -0.1, "zero_point_energy": -0.5, "thermal_enthalpy": -7.9, "minus_T_times_entropy": 19.0}, "the_same_rise_by_the_structures'_B3LYP-D4_kJ_per_mol": 77.9}, "rates": [{"celsius": 25, "barrier_by_ωB97M-V_kJ_per_mol": 59.1, "log10_of_the_rate_per_second_with_1_mol_per_L_of_etchant": {"ωB97M-V": 2.4, "PBE0-D3(BJ)": 1.6, "r²SCAN-D4": 2.6, "LC-ωPBE-D3(BJ)": 2.3, "CCSD(T)": 1.6, "ωB97M-V in C-PCM": 2.1}, "log10_of_the_dilute_rate_constant_from_the_separate_reactants_by_ωB97M-V_L_per_mol_s": 3.0}, {"celsius": 80, "barrier_by_ωB97M-V_kJ_per_mol": 68.4, "log10_of_the_rate_per_second_with_1_mol_per_L_of_etchant": {"ωB97M-V": 2.8, "PBE0-D3(BJ)": 2.7, "r²SCAN-D4": 3.7, "LC-ωPBE-D3(BJ)": 2.4, "CCSD(T)": 2.3, "ωB97M-V in C-PCM": 2.0}}], "another_path": {"mechanism": "associative: the centre takes a new group, and the bond breaks afterwards", "points": ["the reactants' complex", "saddle 1", "intermediate 1", {"point": "saddle 4", "what": "Between the two ends of its descents, H13 moves from O7 to N3.", "unstable_mode_per_cm": "1011i", "that_mode_mostly_changes": ["N3–H13", "O7–H13"], "free_energy_at_25_C_kJ_per_mol": {"ωB97M-V": 41.2, "PBE0-D3(BJ)": 41.7, "r²SCAN-D4": 30.5, "LC-ωPBE-D3(BJ)": 45.1, "CCSD(T)": 43.5, "ωB97M-V in C-PCM": 40.5}, "energy_without_thermal_terms_by_ωB97M-V_kJ_per_mol": -35.6, "centre": "Si2", "centre's_charge": 1.74, "centre's_neighbours": [{"atoms": "Si2–N5", "group": "NH(Si), which leaves", "length_ang": 1.756, "bond_order": 0.72, "charge": -1.18, "hydrogen_bonds_accepted": 0}, {"atoms": "Si2–N1", "group": "NH₂", "length_ang": 1.737, "bond_order": 0.79, "charge": -1.04, "hydrogen_bonds_accepted": 0, "angle_from_the_leaving_atom": 126}, {"atoms": "Si2–N3", "group": "NH₃", "length_ang": 1.847, "bond_order": 0.56, "charge": -0.89, "hydrogen_bonds_accepted": 0, "angle_from_the_leaving_atom": 115}, {"atoms": "Si2–O4", "group": "OH", "length_ang": 1.816, "bond_order": 0.51, "charge": -0.93, "hydrogen_bonds_accepted": 1, "angle_from_the_leaving_atom": 92}, {"atoms": "Si2–O10", "group": "OH", "length_ang": 1.772, "bond_order": 0.55, "charge": -0.97, "hydrogen_bonds_accepted": 0, "angle_from_the_leaving_atom": 89}], "other_changing_bonds": [{"atoms": "N3–H13", "length_ang": 1.282, "bond_order": 0.45}, {"atoms": "O7–H13", "length_ang": 1.233, "bond_order": 0.42}]}, {"point": "intermediate 3", "what": "an adduct", "molecules": "Si₂H₁₁N₃O₂ + OH⁻ + 2 H₂O", "free_energy_at_25_C_kJ_per_mol": {"ωB97M-V": 10.6, "PBE0-D3(BJ)": 12.9, "r²SCAN-D4": 3.9, "LC-ωPBE-D3(BJ)": 15.2, "CCSD(T)": 15.1, "ωB97M-V in C-PCM": 13.9}, "energy_without_thermal_terms_by_ωB97M-V_kJ_per_mol": -70.6, "centre": "Si2", "centre's_charge": 1.76, "centre's_neighbours": [{"atoms": "Si2–N5", "group": "NH(Si), which leaves", "length_ang": 1.767, "bond_order": 0.68, "charge": -1.18, "hydrogen_bonds_accepted": 1}, {"atoms": "Si2–N1", "group": "NH₃", "length_ang": 2.151, "bond_order": 0.32, "charge": -0.78, "hydrogen_bonds_accepted": 0, "angle_from_the_leaving_atom": 85}, {"atoms": "Si2–N3", "group": "NH₂", "length_ang": 1.726, "bond_order": 0.81, "charge": -1.04, "hydrogen_bonds_accepted": 0, "angle_from_the_leaving_atom": 122}, {"atoms": "Si2–O4", "group": "OH", "length_ang": 1.728, "bond_order": 0.6, "charge": -0.96, "hydrogen_bonds_accepted": 0, "angle_from_the_leaving_atom": 94}, {"atoms": "Si2–O10", "group": "OH", "length_ang": 1.668, "bond_order": 0.72, "charge": -0.98, "hydrogen_bonds_accepted": 0, "angle_from_the_leaving_atom": 116}]}, {"point": "saddle 5", "what": "Between the two ends of its descents, H21 moves from O9 to N5.", "unstable_mode_per_cm": "673i", "that_mode_mostly_changes": ["O9–H21", "N5–H21"], "free_energy_at_25_C_kJ_per_mol": {"ωB97M-V": 58.7, "PBE0-D3(BJ)": 52.8, "r²SCAN-D4": 39.6, "LC-ωPBE-D3(BJ)": 57.3, "CCSD(T)": 62.8, "ωB97M-V in C-PCM": 69.8}, "energy_without_thermal_terms_by_ωB97M-V_kJ_per_mol": -17.8, "note": "By ωB97M-V, with the thermal terms, it lies under a neighbouring minimum, and so is no barrier from that side.", "centre": "Si2", "centre's_charge": 1.75, "centre's_neighbours": [{"atoms": "Si2–N5", "group": "NH₂(Si), which leaves", "length_ang": 1.93, "bond_order": 0.49, "charge": -1.02, "hydrogen_bonds_accepted": 0}, {"atoms": "Si2–N1", "group": "NH₃", "length_ang": 2.03, "bond_order": 0.4, "charge": -0.76, "hydrogen_bonds_accepted": 0, "angle_from_the_leaving_atom": 178}, {"atoms": "Si2–N3", "group": "NH₂", "length_ang": 1.722, "bond_order": 0.82, "charge": -1.04, "hydrogen_bonds_accepted": 0, "angle_from_the_leaving_atom": 92}, {"atoms": "Si2–O4", "group": "OH", "length_ang": 1.681, "bond_order": 0.69, "charge": -0.94, "hydrogen_bonds_accepted": 1, "angle_from_the_leaving_atom": 94}, {"atoms": "Si2–O10", "group": "OH", "length_ang": 1.65, "bond_order": 0.74, "charge": -0.97, "hydrogen_bonds_accepted": 0, "angle_from_the_leaving_atom": 91}], "other_changing_bonds": [{"atoms": "N5–H21", "length_ang": 1.197, "bond_order": 0.53}, {"atoms": "O9–H21", "length_ang": 1.341, "bond_order": 0.33}]}, {"point": "intermediate 4", "what": "an adduct", "molecules": "Si₂H₁₂N₃O₂⁺ + 2 OH⁻ + H₂O", "free_energy_at_25_C_kJ_per_mol": {"ωB97M-V": 60.5, "PBE0-D3(BJ)": 55.4, "r²SCAN-D4": 44.7, "LC-ωPBE-D3(BJ)": 58.6, "CCSD(T)": 66.5, "ωB97M-V in C-PCM": 78.8}, "energy_without_thermal_terms_by_ωB97M-V_kJ_per_mol": -22.7, "centre": "Si2", "centre's_charge": 1.77, "centre's_neighbours": [{"atoms": "Si2–N5", "group": "NH₂(Si), which leaves", "length_ang": 1.993, "bond_order": 0.43, "charge": -0.97, "hydrogen_bonds_accepted": 0}, {"atoms": "Si2–N1", "group": "NH₃", "length_ang": 2.001, "bond_order": 0.41, "charge": -0.76, "hydrogen_bonds_accepted": 0, "angle_from_the_leaving_atom": 179}, {"atoms": "Si2–N3", "group": "NH₂", "length_ang": 1.742, "bond_order": 0.76, "charge": -1.02, "hydrogen_bonds_accepted": 1, "angle_from_the_leaving_atom": 91}, {"atoms": "Si2–O4", "group": "OH", "length_ang": 1.652, "bond_order": 0.77, "charge": -0.98, "hydrogen_bonds_accepted": 0, "angle_from_the_leaving_atom": 92}, {"atoms": "Si2–O10", "group": "OH", "length_ang": 1.645, "bond_order": 0.75, "charge": -0.98, "hydrogen_bonds_accepted": 0, "angle_from_the_leaving_atom": 89}]}, {"point": "saddle 6", "what": "Between the two ends of its descents, H25 moves from O10 to O7.", "unstable_mode_per_cm": "841i", "that_mode_mostly_changes": ["O7–H25", "O10–H25"], "free_energy_at_25_C_kJ_per_mol": {"ωB97M-V": 53.6, "PBE0-D3(BJ)": 50.5, "r²SCAN-D4": 36.9, "LC-ωPBE-D3(BJ)": 54.2, "CCSD(T)": 60.6, "ωB97M-V in C-PCM": 67.0}, "energy_without_thermal_terms_by_ωB97M-V_kJ_per_mol": -21.8, "note": "By ωB97M-V, with the thermal terms, it lies under a neighbouring minimum, and so is no barrier from that side.", "centre": "Si2", "centre's_charge": 1.76, "centre's_neighbours": [{"atoms": "Si2–N5", "group": "NH₂(Si), which leaves", "length_ang": 2.075, "bond_order": 0.37, "charge": -0.95, "hydrogen_bonds_accepted": 0}, {"atoms": "Si2–N1", "group": "NH₃", "length_ang": 1.988, "bond_order": 0.41, "charge": -0.76, "hydrogen_bonds_accepted": 0, "angle_from_the_leaving_atom": 179}, {"atoms": "Si2–N3", "group": "NH₂", "length_ang": 1.733, "bond_order": 0.78, "charge": -1.05, "hydrogen_bonds_accepted": 0, "angle_from_the_leaving_atom": 89}, {"atoms": "Si2–O4", "group": "OH", "length_ang": 1.654, "bond_order": 0.75, "charge": -0.99, "hydrogen_bonds_accepted": 0, "angle_from_the_leaving_atom": 91}, {"atoms": "Si2–O10", "group": "OH", "length_ang": 1.628, "bond_order": 0.82, "charge": -1.07, "hydrogen_bonds_accepted": 0, "angle_from_the_leaving_atom": 90}], "other_changing_bonds": [{"atoms": "O7–H25", "length_ang": 1.239, "bond_order": 0.41}, {"atoms": "O10–H25", "length_ang": 1.188, "bond_order": 0.45}]}, {"point": "intermediate 5", "what": "an adduct", "molecules": "Si₂H₁₁N₃O₂ + OH⁻ + 2 H₂O", "free_energy_at_25_C_kJ_per_mol": {"ωB97M-V": 41.3, "PBE0-D3(BJ)": 42.0, "r²SCAN-D4": 31.5, "LC-ωPBE-D3(BJ)": 42.9, "CCSD(T)": 45.2, "ωB97M-V in C-PCM": 53.4}, "energy_without_thermal_terms_by_ωB97M-V_kJ_per_mol": -41.6, "centre": "Si2", "centre's_charge": 1.74, "centre's_neighbours": [{"atoms": "Si2–N5", "group": "NH₂(Si), which leaves", "length_ang": 2.056, "bond_order": 0.37, "charge": -0.96, "hydrogen_bonds_accepted": 0}, {"atoms": "Si2–N1", "group": "NH₂", "length_ang": 1.733, "bond_order": 0.79, "charge": -1.05, "hydrogen_bonds_accepted": 0, "angle_from_the_leaving_atom": 89}, {"atoms": "Si2–N3", "group": "NH₃", "length_ang": 2.008, "bond_order": 0.39, "charge": -0.76, "hydrogen_bonds_accepted": 0, "angle_from_the_leaving_atom": 176}, {"atoms": "Si2–O4", "group": "OH", "length_ang": 1.671, "bond_order": 0.72, "charge": -0.98, "hydrogen_bonds_accepted": 0, "angle_from_the_leaving_atom": 90}, {"atoms": "Si2–O7", "group": "O", "length_ang": 1.61, "bond_order": 0.87, "charge": -1.1, "hydrogen_bonds_accepted": 2, "angle_from_the_leaving_atom": 91}]}, {"point": "saddle 7", "what": "Between the two ends of its descents, Si2–N5 breaks and H24 moves from O4 to O10.", "unstable_mode_per_cm": "168i", "that_mode_mostly_changes": ["Si2–N5"], "free_energy_at_25_C_kJ_per_mol": {"ωB97M-V": 42.2, "PBE0-D3(BJ)": 44.5, "r²SCAN-D4": 32.9, "LC-ωPBE-D3(BJ)": 46.6, "CCSD(T)": 48.4, "ωB97M-V in C-PCM": 56.6}, "energy_without_thermal_terms_by_ωB97M-V_kJ_per_mol": -37.0, "centre": "Si2", "centre's_charge": 1.76, "centre's_neighbours": [{"atoms": "Si2–N5", "group": "NH₂(Si), which leaves", "length_ang": 2.4, "bond_order": 0.21, "charge": -0.98, "hydrogen_bonds_accepted": 0}, {"atoms": "Si2–N1", "group": "NH₂", "length_ang": 1.728, "bond_order": 0.8, "charge": -1.05, "hydrogen_bonds_accepted": 0, "angle_from_the_leaving_atom": 84}, {"atoms": "Si2–N3", "group": "NH₃", "length_ang": 1.949, "bond_order": 0.43, "charge": -0.76, "hydrogen_bonds_accepted": 0, "angle_from_the_leaving_atom": 173}, {"atoms": "Si2–O4", "group": "OH", "length_ang": 1.647, "bond_order": 0.76, "charge": -0.98, "hydrogen_bonds_accepted": 0, "angle_from_the_leaving_atom": 85}, {"atoms": "Si2–O7", "group": "O", "length_ang": 1.594, "bond_order": 0.93, "charge": -1.1, "hydrogen_bonds_accepted": 2, "angle_from_the_leaving_atom": 89}], "other_changing_bonds": [{"atoms": "O4–H24", "length_ang": 1.034, "bond_order": 0.64}, {"atoms": "O10–H24", "length_ang": 1.528, "bond_order": 0.21}]}, "the products' complex"], "barrier_at_25_C_kJ_per_mol": {"ωB97M-V": 63.7, "PBE0-D3(BJ)": 62.5, "r²SCAN-D4": 57.2, "LC-ωPBE-D3(BJ)": 60.1, "CCSD(T)": 71.4, "ωB97M-V in C-PCM": 78.8}}, "net_reaction": {"about": "That bond's reaction with the neutral reagent, between separate molecules in the continuum with no explicit water, each at 1 mol/L but for water, which is pure. Against eight measured equilibria, ωB97M-V's net reactions are 28 kJ/mol (109%) too favourable for the four in which HF replaces a borate's OH, and 6 (47%) off on average for the rest.", "smiles": "N[Si](N)(O)N[SiH3] + O >> N[SiH3] + N[Si](N)(O)O", "free_energy_at_25_C_kJ_per_mol": {"ωB97M-V": -39.7, "PBE0-D3(BJ)": -37.1, "r²SCAN-D4": -42.0, "LC-ωPBE-D3(BJ)": -36.2, "CCSD(T)": -38.1, "ωB97M-V in C-PCM": -42.7}, "energy_without_thermal_terms_by_ωB97M-V_kJ_per_mol": -24.9}, "other_saddles_or_held_points": {"about": "These are the structures' own B3LYP-D4 energies, with no thermal terms, above the reactants' complex. None is on the paths above.", "list": [{"between": ["intermediate 3", "a side reaction's product"], "is_a_saddle": true, "energy_kJ_per_mol": 33.0, "changing_bonds_ang": ["N–Si 2.11", "O–H 1.37", "O–H 1.10"]}, {"between": ["intermediate 5", "an adduct"], "is_a_saddle": true, "energy_kJ_per_mol": 52.6, "changing_bonds_ang": ["N–H 1.24", "O–H 1.28"]}, {"between": ["the products' complex", "intermediate 1"], "is_a_saddle": true, "energy_kJ_per_mol": 76.3, "changing_bonds_ang": ["Si–N 2.04", "N–H 1.26", "O–H 1.26"]}]}, "starts_in_the_search": 9078, "series": ["Si–NHSiH₃, with NH₂ or OH on the centre, in which what changes is the number of OH groups on the centre", "Si(NH₂)₂(OH)–NHSiH₃ with each etchant"], "structures_ang": {"the separate cluster": ["N -0.468 0.579 2.081", "Si -0.015 0.574 0.437", "N 1.290 1.677 0.331", "O -1.118 1.071 -0.710", "N 0.180 -1.072 -0.034", "Si -0.251 -1.839 -1.521", "H -0.494 1.441 2.620", "H -1.112 -0.114 2.453", "H 1.650 1.953 -0.581", "H 2.042 1.643 1.017", "H -1.260 2.024 -0.802", "H 0.674 -1.667 0.631", "H -1.722 -1.955 -1.709", "H 0.326 -3.207 -1.509", "H 0.279 -1.109 -2.703"], "the reactants' complex": ["N 0.719 -0.596 2.207", "Si 0.446 -0.634 0.504", "N 2.074 -0.649 -0.140", "O -0.346 0.578 -0.198", "N -0.480 -2.079 0.213", "Si -1.818 -2.278 -0.852", "O -2.712 1.321 0.702", "O 0.562 3.009 0.252", "O 3.127 1.877 0.632", "O -0.217 0.888 -2.814", "H -0.071 -0.732 2.834", "H 1.352 0.105 2.590", "H 2.143 -0.603 -1.157", "H 2.682 -1.402 0.185", "H -0.631 0.097 -3.188", "H -0.156 -2.931 0.670", "H -3.020 -1.504 -0.437", "H -1.516 -1.860 -2.250", "H -2.187 -3.718 -0.870", "H -3.321 0.599 0.492", "H 0.194 2.082 0.096", "H 0.138 3.311 1.069", "H 2.832 0.963 0.373", "H 2.299 2.399 0.550", "H -0.273 0.750 -1.819", "H -1.821 1.006 0.357"], "saddle 1": ["N -1.034 -0.124 0.855", "Si 0.374 -0.779 0.052", "N 1.830 -0.986 0.949", "O 0.515 -0.304 -1.547", "N -0.106 -2.437 -0.277", "Si -0.473 -3.172 -1.782", "O 1.018 1.552 0.279", "O -2.520 1.455 -0.951", "O -0.380 3.275 -1.043", "O 0.759 2.110 2.805", "H -1.635 -0.832 1.277", "H -0.870 0.619 1.532", "H 2.049 -1.913 1.305", "H 2.186 -0.254 1.555", "H 0.715 0.645 -1.577", "H -0.219 -3.041 0.535", "H 0.683 -3.231 -2.720", "H -1.572 -2.493 -2.524", "H -0.905 -4.572 -1.520", "H 1.961 1.632 0.081", "H -1.863 2.179 -1.054", "H -2.050 0.830 -0.335", "H 0.205 2.624 -0.506", "H -0.489 4.051 -0.473", "H 0.884 1.886 1.818", "H 0.937 1.279 3.269"], "intermediate 1": ["N -0.666 -1.325 -1.854", "Si -0.231 -0.010 -0.746", "N -0.233 1.710 -1.191", "O -1.960 0.068 -0.251", "N 0.235 -0.442 0.899", "Si -0.812 -0.844 2.193", "O 1.501 -0.072 -1.294", "O 3.019 1.729 0.086", "O 0.647 3.076 1.034", "O -0.576 -3.717 -0.447", "H -0.057 -1.452 -2.660", "H -1.636 -1.343 -2.164", "H 0.474 2.000 -1.866", "H -1.132 2.096 -1.474", "H -2.178 0.857 0.263", "H 1.230 -0.526 1.094", "H -1.688 -2.025 1.942", "H 0.042 -1.197 3.365", "H -1.707 0.259 2.643", "H 1.899 -0.942 -1.151", "H 2.500 1.055 -0.427", "H 2.321 2.269 0.510", "H 0.261 2.582 0.242", "H 0.356 2.562 1.803", "H -1.019 -3.524 0.393", "H -0.591 -2.841 -0.941"], "saddle 2": ["N -0.698 -0.888 1.516", "Si 0.860 -0.474 0.796", "N 2.151 0.300 1.654", "O 0.989 -0.749 -0.897", "N 0.146 1.283 0.258", "Si 0.999 2.162 -1.007", "O 1.553 -2.057 1.193", "O -1.442 -0.710 -2.282", "O -2.256 1.117 -0.530", "O -2.073 -2.602 -0.255", "H -1.367 -0.140 1.692", "H -0.645 -1.485 2.341", "H 2.792 -0.234 2.232", "H 2.206 1.295 1.837", "H 1.473 -1.563 -1.095", "H -1.030 1.200 -0.121", "H 2.463 1.935 -0.998", "H 0.453 1.797 -2.333", "H 0.769 3.618 -0.802", "H 0.995 -2.796 0.915", "H -0.526 -0.760 -1.926", "H 0.076 1.867 1.098", "H -2.475 1.982 -0.904", "H -1.841 0.009 -1.706", "H -1.600 -2.024 0.406", "H -1.970 -2.084 -1.082"], "intermediate 2": ["N -0.486 -0.811 1.878", "Si 0.682 -1.070 0.595", "N 2.375 -0.740 0.787", "O 0.057 -1.305 -0.964", "N 0.456 0.943 0.132", "Si 1.511 1.634 -1.130", "O 0.812 -2.795 0.823", "O -3.108 -0.468 0.749", "O -2.191 1.554 -0.661", "O -1.326 0.315 -2.792", "H -0.527 0.095 2.341", "H -0.537 -1.544 2.583", "H 2.983 -1.487 1.115", "H 2.734 0.163 1.084", "H -0.010 -2.245 -1.183", "H -0.552 1.136 -0.123", "H 1.822 0.634 -2.167", "H 0.828 2.798 -1.742", "H 2.754 2.097 -0.472", "H 1.177 -3.062 1.677", "H -2.244 -0.707 1.164", "H 0.605 1.471 0.999", "H -2.440 2.485 -0.580", "H -2.859 0.351 0.217", "H -1.719 0.885 -2.057", "H -0.799 -0.329 -2.275"], "saddle 3": ["N -0.413 -0.800 1.565", "Si 0.737 -1.374 0.400", "N 2.419 -1.064 0.540", "O 0.804 -3.013 0.845", "N 0.687 0.984 -0.303", "Si 1.412 2.216 0.710", "O 0.097 -1.493 -1.152", "O -3.036 -0.423 0.407", "O -2.093 1.646 -0.914", "O -1.354 0.163 -2.942", "H -0.413 0.181 1.831", "H -0.469 -1.366 2.413", "H 3.034 -1.868 0.646", "H 2.887 -0.312 0.047", "H -0.049 -3.450 0.977", "H 1.141 0.913 -1.217", "H 2.882 2.033 0.714", "H 1.108 3.597 0.248", "H 0.876 2.060 2.084", "H 0.040 -2.410 -1.460", "H -2.183 -0.686 0.825", "H -0.312 1.203 -0.498", "H -2.524 2.506 -1.020", "H -2.773 0.411 -0.099", "H -1.693 0.801 -2.233", "H -0.812 -0.457 -2.413"], "the products' complex": ["N 1.895 -1.900 -1.187", "Si 0.742 -0.937 -0.330", "N 1.599 -0.492 1.130", "O -0.489 -2.030 -0.063", "N -2.858 -0.735 0.742", "Si -2.549 0.120 2.221", "O 0.196 0.407 -1.006", "O 3.698 1.159 0.147", "O -2.245 0.944 -1.698", "O 1.887 2.227 -1.740", "H 1.565 -2.443 -1.984", "H 2.789 -1.470 -1.420", "H 1.950 -1.261 1.702", "H 1.114 0.165 1.741", "H -1.349 -1.628 0.232", "H -3.646 -1.385 0.746", "H -3.636 1.046 2.649", "H -1.315 0.918 2.032", "H -2.348 -0.876 3.302", "H 3.024 0.547 0.547", "H 3.185 1.608 -0.560", "H -2.898 -0.154 -0.107", "H -2.354 1.890 -1.530", "H -1.288 0.736 -1.425", "H 1.215 1.504 -1.479", "H 2.115 2.041 -2.663"], "saddle 4": ["N 1.651 0.867 -0.390", "Si 0.613 -0.474 -0.018", "N -1.024 -0.137 0.768", "O 1.368 -0.484 1.633", "N 0.987 -2.169 -0.283", "Si 0.517 -3.157 -1.605", "O -1.303 2.358 0.882", "O -1.316 2.277 -1.807", "O 0.689 1.935 2.806", "O -0.150 -0.417 -1.616", "H -1.364 2.380 -0.813", "H 2.202 1.350 0.313", "H -1.214 1.129 0.844", "H -1.112 -0.495 1.721", "H 1.545 1.410 -1.240", "H 1.537 -2.634 0.435", "H -0.955 -3.275 -1.796", "H 1.091 -2.765 -2.922", "H 1.021 -4.534 -1.321", "H -0.570 0.444 -1.798", "H -2.170 2.567 1.260", "H -2.238 2.271 -2.102", "H -1.799 -0.521 0.225", "H 1.046 -1.201 2.196", "H 0.973 1.060 2.442", "H -0.025 2.216 2.187"], "intermediate 3": ["N -1.966 0.141 1.931", "Si -0.636 -0.784 0.516", "N -1.102 -2.250 1.298", "O 0.477 -1.595 -0.528", "N 0.598 0.282 1.196", "Si 2.285 -0.079 1.070", "O 1.248 -0.484 -3.014", "O 0.390 2.661 -0.601", "O -0.591 1.235 -2.604", "O -1.659 -0.091 -0.605", "H -1.745 -0.035 2.915", "H -1.976 1.156 1.801", "H -0.807 -3.145 0.922", "H -1.816 -2.344 2.011", "H -2.926 -0.176 1.778", "H 0.465 1.918 0.035", "H 2.670 -1.447 1.510", "H 2.831 0.131 -0.294", "H 2.991 0.876 1.973", "H 2.087 -0.020 -2.874", "H 0.362 0.843 2.013", "H -0.004 2.220 -1.412", "H 0.521 0.240 -2.934", "H -1.164 1.540 -3.321", "H -1.260 0.368 -1.411", "H 0.727 -1.162 -1.370"], "saddle 5": ["N 2.238 -0.087 -0.802", "Si 0.575 -0.289 0.345", "N 1.496 -1.345 1.346", "O 0.659 1.380 0.526", "N -0.977 -0.455 1.481", "Si -2.281 -1.517 0.941", "O 0.326 0.158 -3.223", "O 0.343 2.547 -2.081", "O -1.667 1.972 1.634", "O -0.279 -0.818 -0.964", "H 2.039 0.466 -1.640", "H 3.002 0.381 -0.308", "H 2.451 -1.632 1.155", "H 1.105 -1.847 2.136", "H 2.599 -0.987 -1.132", "H -0.707 -0.691 2.441", "H -3.180 -1.732 2.107", "H -3.064 -0.859 -0.126", "H -1.792 -2.843 0.501", "H -0.408 0.042 -3.842", "H -1.398 0.659 1.601", "H 0.450 2.265 -1.149", "H -1.648 2.240 2.565", "H 0.304 1.670 -2.580", "H -0.041 -0.450 -1.914", "H -0.145 1.769 0.982"], "intermediate 4": ["N 2.221 0.825 -0.391", "Si 0.560 0.157 0.501", "N 1.080 -1.465 0.134", "O 1.024 0.962 1.866", "N -1.091 -0.537 1.377", "Si -2.515 -0.675 0.311", "O 0.390 1.095 -2.954", "O -0.990 1.240 3.415", "O 0.651 -1.544 -2.788", "O -0.388 0.964 -0.574", "H 2.240 1.848 -0.362", "H 3.084 0.507 0.062", "H 2.073 -1.660 0.022", "H 0.635 -2.259 0.588", "H 2.279 0.561 -1.379", "H -0.909 -1.421 1.864", "H -3.484 -1.569 0.999", "H -3.140 0.651 0.144", "H -2.148 -1.295 -0.976", "H -0.350 1.354 -3.523", "H -1.268 0.157 2.173", "H -1.418 2.094 3.260", "H 0.537 -0.551 -2.919", "H 0.739 -1.631 -1.813", "H -0.075 1.057 -1.582", "H 0.264 1.134 2.547"], "saddle 6": ["N -2.526 -0.796 1.601", "Si -0.817 -0.510 0.628", "N -0.164 -1.937 1.363", "O -0.668 0.958 1.376", "N 0.986 -0.223 -0.358", "Si 1.850 -1.595 -1.084", "O -0.721 1.011 -2.425", "O 1.526 2.219 0.986", "O 0.608 3.185 -1.344", "O -1.593 -0.564 -0.802", "H -2.431 -0.774 2.621", "H -3.189 -0.057 1.350", "H -0.672 -2.422 2.099", "H 0.835 -2.046 1.513", "H -2.976 -1.684 1.358", "H 0.672 0.396 -1.126", "H 2.863 -1.091 -2.042", "H 2.527 -2.349 -0.008", "H 0.873 -2.443 -1.797", "H -0.404 0.556 -3.218", "H 1.589 0.377 0.227", "H 1.709 2.863 1.684", "H 0.959 2.850 -0.465", "H 0.147 2.412 -1.754", "H -1.190 0.175 -1.640", "H 0.208 1.490 1.256"], "intermediate 5": ["N -0.289 -1.151 1.951", "Si -0.299 0.107 0.759", "N 0.158 1.412 2.215", "O -1.723 0.952 0.533", "N -0.880 -1.281 -0.641", "Si 0.511 -2.005 -1.480", "O 0.967 0.522 -0.145", "O 3.334 0.359 0.877", "O 0.079 1.837 -2.329", "O -2.321 0.661 -1.996", "H 0.141 -1.027 2.863", "H -0.331 -2.136 1.708", "H -0.533 1.457 2.971", "H 0.219 2.351 1.814", "H 3.558 1.258 1.159", "H -1.510 -1.988 -0.248", "H 1.581 -2.345 -0.522", "H 0.046 -3.274 -2.105", "H 0.980 -1.112 -2.555", "H 0.472 1.375 -1.536", "H 2.396 0.435 0.482", "H -1.474 -0.725 -1.308", "H 1.067 1.220 2.646", "H -2.082 0.891 -0.410", "H -0.852 1.485 -2.338", "H -3.212 0.721 -2.365"], "saddle 7": ["N -0.116 -1.054 1.971", "Si -0.271 0.305 0.916", "N -0.034 1.557 2.391", "O -1.799 0.844 0.620", "N -0.765 -1.362 -0.738", "Si 0.669 -1.918 -1.573", "O 0.907 0.831 -0.020", "O 3.361 0.178 0.551", "O -0.126 1.958 -2.253", "O -2.459 0.702 -1.847", "H 0.388 -0.950 2.849", "H 0.011 -1.992 1.606", "H -0.735 1.458 3.134", "H -0.110 2.516 2.041", "H 3.437 -0.764 0.340", "H -1.310 -2.106 -0.294", "H 1.736 -2.220 -0.590", "H 0.405 -3.171 -2.335", "H 1.114 -0.883 -2.529", "H 0.320 1.569 -1.451", "H 2.398 0.410 0.329", "H -1.420 -0.828 -1.331", "H 0.887 1.482 2.834", "H -2.124 0.806 -0.360", "H -1.041 1.559 -2.199", "H -3.325 1.075 -2.063"]}, "run_times": ["search by a learned potential (OrbMol-v2) plus a model of solvation (26 atoms): 758 s on 32 vCPUs (AMD EPYC).", "convergence of saddles, with the descents to their ends, by B3LYP-D4 in C-PCM water, in PySCF, 10 runs (26 atoms): 251 to 1,018 s each on 8 vCPUs (AMD EPYC, Intel Xeon).", "relaxation of the lowest candidates by B3LYP-D4 in C-PCM water, in PySCF, 9 runs (26 atoms): 46 to 505 s each on 8 vCPUs (AMD EPYC, Intel Xeon).", "vibrations by B3LYP-D4 in C-PCM water, in PySCF, 15 runs (15 to 26 atoms): 123 to 1,003 s each on 16 vCPUs (AMD EPYC, Intel Xeon).", "search by a learned potential (OrbMol-v2) plus a model of solvation, 3 runs (11 to 15 atoms): 59 to 298 s each on 16 vCPUs (AMD EPYC, Intel Xeon).", "relaxation of the lowest candidates by B3LYP-D4 in C-PCM water, in PySCF, 5 runs (3 to 15 atoms): 17 to 186 s each on 4 vCPUs (AMD EPYC).", "vibrations by B3LYP-D4 in C-PCM water, in PySCF, 4 runs (3 to 11 atoms): 7 to 155 s each on 4 vCPUs (AMD EPYC).", "search by a learned potential (OrbMol-v2) plus a model of solvation, 2 runs (3 to 7 atoms): 10 to 22 s each on 4 vCPUs (AMD EPYC).", "def2-TZVPD single points in PySCF, in four functionals in SMD water, and in ωB97M-V also in C-PCM and a vacuum, 19 runs (3 to 26 atoms): 18 to 919 s each on 4 vCPUs (AMD EPYC, Intel Xeon)."]}